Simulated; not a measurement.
{"formula": "Zr2CuAu", "space_group": "Pmma", "property": "Bader charges", "method": {"name": "r²SCAN, with Bader's analysis of the density", "program": "our DFT code", "known_error": "In our tests on over 100 crystals, our DFT code's and VASP's mean charges of an element differed by 0.01 e in the median, and by about 0.3 e at most, in perchlorates, where our DFT code's match a calculation with all the electrons."}, "notes": ["A Bader charge is not an oxidation state: in a salt it's usually smaller, and in an alloy it also counts how the atoms share the space.", "Our own script averages the atoms' charges, and gives any maximum of the density on a bond between two like atoms of a non-metal or metalloid to those atoms.", "Electrons between the atoms, as in an electride, count as an atom's unless the density has a maximum there.", "The values leave out spin–orbit coupling."], "caution": "Some of these results are doubtful; see the notes after them.", "structure": {"cell": {"a": 4.886, "b": 4.833, "c": 6.362}, "sites": [["Zr", "2e", 0.25, 0, 0.1526], ["Zr", "2f", 0.25, 0.5, 0.8448], ["Cu", "2e", 0.25, 0, 0.6104], ["Au", "2f", 0.25, 0.5, 0.3837]], "relaxed_in": "r²SCAN", "starting_structure": "a calculated one from the Open Quantum Materials Database"}, "values": {"mean_charges_e": {"Zr": null, "Cu": -0.59, "Au": -1.22}, "mean_basin_volumes_Å3": {"Zr": 17.1, "Cu": 16.9, "Au": 22.8}, "electrons_outside_the_atoms_per_formula_unit": null}, "ground_state": {"method": "r²SCAN", "program": "our DFT code", "energy_above_hull_meV_per_atom": 45, "magnetic_order": "none"}, "notes_on_the_results": {"notes": ["The density has maxima away from the nuclei, whose 0.23 electrons per formula unit belong to no atom.", "Some are so faint that a small change of the density could remove them. Zr has +1.02 e with them and about +0.90 without, so its charge is not settled."]}, "run_times": {"this_property": ["Our DFT code, r²SCAN single point with Bader charges (8 atoms, 588 k-points): 76 s on 4 vCPUs (Intel Xeon)."]}}